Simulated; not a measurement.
{"subject": "A step of wet etching: the Zr–O bond of Zr(OH)₃–OZr(OH)₃, attacked in water by OH⁻, with 2 further water molecules", "context": "The cluster is a free molecule that stands for one site of ZrO₂, with no lattice to hold it. A metal starts with at most four neighbours here, fewer than it has in many solids, and so may react far more easily than its film. Its levels include its uptake of water, which is taken to be fast, so they aren't like for like with a nonmetal's. It can take up only the case's own few waters, which it shares with any second metal, so it may still have too few. The etchant is met in TMAH, KOH and ammonia baths. Clusters and etchants are crossed systematically, so this needn't be a workable etch, and one step's rate isn't a film's etch rate.", "cluster_smiles": "[OH][Zr]([OH])([OH])[O:2][Zr:1]([OH])([OH])[OH]", "etchant_smiles": "[OH-:3]", "numbered_atoms": "1 is the centre, 2 leaves it, and 3 or an atom like it attacks. Protons on N, O, S and halogens are free to move, so the names are of the starting forms.", "total_charge": -1, "method": {"search": "A learned potential (OrbMol-v2), with a correction for the solvent that we fitted to DFT, searched at random for the complexes, intermediates and saddles, with protons passing directly or by way of the other molecules. It kept only paths on which the named etchant breaks the named bond, though a water may bind the centre too, and which leave the cluster's other bonds whole. So an attack by another of the molecules, on another bond or on a capping group may be faster. It also left out structures with a further bridge to a metal, which can be much lower. Most of that search ran on a quicker network that we taught to copy the potential, which then refined the lowest. A second search tried more of the waters on each metal, and other ways of sharing them and their protons, at the minima and saddles of the likelier paths, and a third did so again at those that then seemed to decide the barrier. DFT converged those that seemed clearly lower, and ωB97M-V chose among them. B3LYP-D4 binds each of a metal's ligands about 10 kJ/mol more weakly than ωB97M-V. That, and its liking for H₃O⁺, were then allowed for in choosing those forms, the paths and the side wells. All structures are closed shells, so no path by way of radicals, or of the solid's own electrons and holes, was searched.", "structures_and_vibrations": "B3LYP-D4 in PySCF, in a C-PCM continuum of water with SMD's radii (but at least 2 Å for metals), then converged the lowest candidates, followed each saddle downhill to both its ends by relaxations in short steps, and gave the vibrations, by differences of its forces. Its basis is def2-SVP on H to F, and def2-TZVP on heavier atoms without the main groups' f functions, with diffuse functions on N, chalcogens and halogens. Every structure, vibration and energy here is from DFT or beyond. ", "energies": "Final energies are single points by PySCF, in the def2-TZVPD basis with density fitting, in SMD's continuum of water at 25 °C, with SMD18's radii for Br and I and at least 2 Å for each metal. Elements past Kr have def2's scalar-relativistic core potentials, and there is no other relativity, no spin–orbit coupling and no counterpoise correction. The second continuum is C-PCM, with 1.2 times the van der Waals radii (1.32 Å for H, and at least 2.4 Å for metals) and no surface tensions. The values in a vacuum are on the same structures. There most ions with two or more negative charges don't bind their last electrons, which only the basis holds in. CCSD(T) is a composite estimate of its basis limit in a vacuum, with ωB97M-V's solvation energy added: Hartree–Fock in quadruple zeta, MP2's correlation extrapolated from triple and quadruple zeta (both by PySCF), and Psi4's DLPNO-CCSD(T) less its local MP2 in triple zeta, with its normal cut-offs, but for a tight one on pairs and looser ones on triples. The bases are jun-cc-pV(n+d)Z for H, B to F and Al to Cl, cc-pwCVnZ for the d block, and aug-cc-pwCVnZ less its highest diffuse shell for the heavier p block, with core potentials from Cu on. The d block's outer cores and the heavier p block's d shells are correlated, and other cores are frozen. On 14 small reactions of ours, the local approximation was 0.014 eV (0.6% of their mean size) from canonical CCSD(T) on average, and at most 0.04 eV (3%), and bound every complex a little too weakly.", "charges_and_bond_orders": "Charges, Wiberg's bond orders (both in intrinsic atomic orbitals) and frontier levels are ωB97M-V's in SMD. Atoms are numbered by their lines in that point's own structure, and angles are in degrees.", "free_energies": "A free energy adds to each method's energy the zero-point and thermal terms of a rigid rotor and harmonic oscillator, with Grimme's free-rotor entropy for soft modes, at 1 mol/L. Each state is the lowest arrangement that was found for it, with no symmetry number or entropy of conformers, so values are for one bond. Changes of conformer and of hydrogen bonds, the moves of protons away from an intermediate's centre or within the reactants' and products' complexes, and a metal's uptake of water are all taken to be fast.", "barriers_and_rates": "The barrier is the largest rise in free energy along the path, from the separate reactants, their complex, or any intermediate that is reached before that rise's top. B3LYP-D4, with estimated thermal terms, judges which minima off the path are so reached. But where such a minimum seemed deep enough to raise the barrier, and its way in lay within about 30 kJ/mol of that top, ωB97M-V at 25 °C settles it for all methods. Every method's barrier is along the path that is lowest by ωB97M-V, which needn't be its own lowest. Rates are Eyring's, with no tunnelling or recrossing. The continuum is that of pure water at 25 °C at every temperature, which is a rough stand-in for a hot or concentrated bath, and its own entropy is counted in the energy. Bringing molecules together costs a gas's entropy here, so a barrier from the separate reactants probably grows too fast with temperature, by roughly 15 kJ/mol in 100 K, and these rates give no reliable activation energy."}, "known_errors": "These calculations missed their check against measurements, in every method. On 31 measured rates of molecules in water, ωB97M-V's barriers are 13 kJ/mol (17%) off on average, which is over a hundredfold in rate. It orders 49 of 53 clearly different pairs of molecules' rates rightly, but its differences are about as far off as the measured ones are large. Against 19 etch rates of Si, Ge and their compounds, each taken as one site's barrier, it's 27 kJ/mol (30%) off, and orders only 16 of 21 clear pairs rightly, so it doesn't predict selectivities. Its 22 activation energies are 30 kJ/mol (51%) too low on average. No molecule tested an oxidation, fluoride's attack on Si, or any bond of Si or Ge but Si–O, and nothing tested HfO₂, ZrO₂, a low-k film or any III–V compound but AlN. For metals, ωB97M-V's barriers are 15 kJ/mol (29%) too low on average for eight exchanges on dissolved Al and Ga. Against nine etch rates of metals' oxides they are 44 (54%) too low, and order only 8 of 14 clear pairs rightly. Water's own path also runs in such a bath, so a barrier above water's doesn't mean that this etchant slows the step. In our own tests, three new searches in place of the one, with an earlier and less thorough way of following them up, moved 102 barriers by 4 kJ/mol (6%) on average, 13 of them by over 10, and by at most 26. Converging and vibrating the structures again in a triple-zeta basis on every atom moved 21 smaller cases' barriers by 1.2 kJ/mol (1.4%) on average, and by at most 4. The forces leave out the grid's response. Adding it, on a finer grid, moved 34 structures' free energies by 0.3 kJ/mol on average (0.4% of a typical barrier), and by at most 3.", "separate_reactants": {"about": "The zero of every level is the cluster alone at 1 mol/L, and the etchant together with its waters at 1 mol/L, each in the continuum. Its metal has taken up no more water there, so the other levels include any that it then binds.", "cluster": {"centre": "Zr6", "centre's_charge": 1.84, "centre's_neighbours": [{"atoms": "Zr6–O5", "group": "O(Zr), which leaves", "length_ang": 1.965, "bond_order": 0.93, "charge": -0.84, "hydrogen_bonds_accepted": 0}, {"atoms": "Zr6–O7", "group": "OH", "length_ang": 2.01, "bond_order": 0.8, "charge": -0.86, "hydrogen_bonds_accepted": 1, "angle_from_the_leaving_atom": 103}, {"atoms": "Zr6–O8", "group": "OH", "length_ang": 1.994, "bond_order": 0.86, "charge": -0.87, "hydrogen_bonds_accepted": 0, "angle_from_the_leaving_atom": 111}, {"atoms": "Zr6–O9", "group": "OH", "length_ang": 1.986, "bond_order": 0.89, "charge": -0.86, "hydrogen_bonds_accepted": 0, "angle_from_the_leaving_atom": 114}], "highest_filled_eV": -10.892, "lowest_empty_eV": 0.507}, "etchant_with_its_waters": {"molecules": "OH⁻ + 2 H₂O", "highest_filled_eV": -9.597}}, "mechanism": "hydrolysis, in which the metal's uptake of water isn't counted as a step of its own", "lowest_path_found": [{"point": "the reactants' complex", "molecules": "Zr₂H₁₁O₁₀⁻", "free_energy_at_25_C_kJ_per_mol": {"ωB97M-V": -99.9, "PBE0-D3(BJ)": -72.4, "r²SCAN-D4": -90.7, "LC-ωPBE-D3(BJ)": -90.8, "ωB97M-V in C-PCM": -152.6}, "energy_without_thermal_terms_by_ωB97M-V_kJ_per_mol": -174.0, "centre": "Zr6", "centre's_charge": 1.7, "centre's_neighbours": [{"atoms": "Zr6–O5", "group": "OH(Zr), which leaves", "length_ang": 2.225, "bond_order": 0.41, "charge": -0.84, "hydrogen_bonds_accepted": 0}, {"atoms": "Zr6–O7", "group": "OH", "length_ang": 2.079, "bond_order": 0.66, "charge": -0.88, "hydrogen_bonds_accepted": 1, "angle_from_the_leaving_atom": 87}, {"atoms": "Zr6–O8", "group": "OH", "length_ang": 2.054, "bond_order": 0.74, "charge": -0.92, "hydrogen_bonds_accepted": 0, "angle_from_the_leaving_atom": 86}, {"atoms": "Zr6–O9", "group": "OH", "length_ang": 2.052, "bond_order": 0.76, "charge": -0.91, "hydrogen_bonds_accepted": 0, "angle_from_the_leaving_atom": 173}, {"atoms": "Zr6–O11", "group": "OH₂", "length_ang": 2.353, "bond_order": 0.28, "charge": -0.75, "hydrogen_bonds_accepted": 0, "angle_from_the_leaving_atom": 82}, {"atoms": "Zr6–O12", "group": "OH", "length_ang": 2.03, "bond_order": 0.8, "charge": -0.89, "hydrogen_bonds_accepted": 0, "angle_from_the_leaving_atom": 90}]}, {"point": "saddle 1", "what": "Between the two ends of its descents, Zr6–O5 breaks.", "unstable_mode_per_cm": "104i", "that_mode_mostly_changes": ["O5–Zr6"], "free_energy_at_25_C_kJ_per_mol": {"ωB97M-V": -52.3, "PBE0-D3(BJ)": -31.6, "r²SCAN-D4": -48.8, "LC-ωPBE-D3(BJ)": -43.4, "ωB97M-V in C-PCM": -83.6}, "energy_without_thermal_terms_by_ωB97M-V_kJ_per_mol": -133.0, "centre": "Zr6", "centre's_charge": 1.74, "centre's_neighbours": [{"atoms": "Zr6–O5", "group": "OH(Zr), which leaves", "length_ang": 3.249, "bond_order": 0.06, "charge": -0.89, "hydrogen_bonds_accepted": 0}, {"atoms": "Zr6–O7", "group": "OH₂", "length_ang": 2.359, "bond_order": 0.28, "charge": -0.75, "hydrogen_bonds_accepted": 0, "angle_from_the_leaving_atom": 98}, {"atoms": "Zr6–O8", "group": "OH", "length_ang": 2.003, "bond_order": 0.84, "charge": -0.9, "hydrogen_bonds_accepted": 0, "angle_from_the_leaving_atom": 71}, {"atoms": "Zr6–O9", "group": "OH", "length_ang": 2.01, "bond_order": 0.82, "charge": -0.91, "hydrogen_bonds_accepted": 0, "angle_from_the_leaving_atom": 68}, {"atoms": "Zr6–O11", "group": "OH", "length_ang": 2.021, "bond_order": 0.82, "charge": -0.89, "hydrogen_bonds_accepted": 0, "angle_from_the_leaving_atom": 179}, {"atoms": "Zr6–O12", "group": "OH", "length_ang": 2.028, "bond_order": 0.81, "charge": -0.89, "hydrogen_bonds_accepted": 0, "angle_from_the_leaving_atom": 82}]}, {"point": "the products' complex", "molecules": "ZrH₆O₅ + ZrH₅O₅⁻", "free_energy_at_25_C_kJ_per_mol": {"ωB97M-V": -62.8, "PBE0-D3(BJ)": -47.7, "r²SCAN-D4": -60.9, "LC-ωPBE-D3(BJ)": -56.6, "ωB97M-V in C-PCM": -106.0}, "energy_without_thermal_terms_by_ωB97M-V_kJ_per_mol": -132.0, "centre": "Zr6", "centre's_charge": 1.75, "centre's_neighbours": [{"atoms": "Zr6–O5", "group": "OH₂(Zr), which leaves", "length_ang": 3.947, "bond_order": 0, "charge": -0.75, "hydrogen_bonds_accepted": 0}, {"atoms": "Zr6–O7", "group": "OH", "length_ang": 2.048, "bond_order": 0.76, "charge": -0.92, "hydrogen_bonds_accepted": 0}, {"atoms": "Zr6–O8", "group": "OH", "length_ang": 2.079, "bond_order": 0.65, "charge": -0.89, "hydrogen_bonds_accepted": 1}, {"atoms": "Zr6–O9", "group": "OH", "length_ang": 2.051, "bond_order": 0.76, "charge": -0.91, "hydrogen_bonds_accepted": 0}, {"atoms": "Zr6–O11", "group": "OH", "length_ang": 2.13, "bond_order": 0.56, "charge": -0.88, "hydrogen_bonds_accepted": 1}, {"atoms": "Zr6–O12", "group": "OH", "length_ang": 1.993, "bond_order": 0.87, "charge": -0.9, "hydrogen_bonds_accepted": 0}], "imaginary_modes_counted_as_real_per_cm": ["9i"]}], "barrier": {"at_25_C_kJ_per_mol": {"ωB97M-V": 47.6, "PBE0-D3(BJ)": 40.8, "r²SCAN-D4": 41.9, "LC-ωPBE-D3(BJ)": 47.4, "ωB97M-V in C-PCM": 68.9}, "range_over_the_methods_kJ_per_mol": 28.1, "that_range_as_percent_of_ωB97M-V's_barrier": 59, "by_ωB97M-V_it_runs": "from the reactants' complex to saddle 1", "its_parts_by_ωB97M-V_kJ_per_mol": {"energy_in_a_vacuum": 49.8, "the_continuum": -8.8, "zero_point_energy": 2.8, "thermal_enthalpy": -4.0, "minus_T_times_entropy": 7.8}, "the_same_rise_by_the_structures'_B3LYP-D4_kJ_per_mol": 45.3}, "rates": [{"celsius": 25, "barrier_by_ωB97M-V_kJ_per_mol": 47.6, "log10_of_the_rate_per_second_with_1_mol_per_L_of_etchant": {"ωB97M-V": 4.5, "PBE0-D3(BJ)": 5.6, "r²SCAN-D4": 5.4, "LC-ωPBE-D3(BJ)": 4.5, "ωB97M-V in C-PCM": 0.7}}, {"celsius": 80, "barrier_by_ωB97M-V_kJ_per_mol": 49.0, "log10_of_the_rate_per_second_with_1_mol_per_L_of_etchant": {"ωB97M-V": 5.6, "PBE0-D3(BJ)": 6.6, "r²SCAN-D4": 6.5, "LC-ωPBE-D3(BJ)": 5.6, "ωB97M-V in C-PCM": 2.5}}], "net_reaction": {"about": "That bond's reaction with the neutral reagent, between separate molecules in the continuum with no explicit water, each at 1 mol/L but for water, which is pure. Against eight measured equilibria, ωB97M-V's net reactions are 28 kJ/mol (109%) too favourable for the four in which HF replaces a borate's OH, and 6 (47%) off on average for the rest.", "smiles": "O + [OH][Zr]([OH])([OH])[O][Zr]([OH])([OH])[OH] >> [OH][Zr]([OH])([OH])[OH] + [OH][Zr]([OH])([OH])[OH]", "free_energy_at_25_C_kJ_per_mol": {"ωB97M-V": 3.5, "PBE0-D3(BJ)": 7.0, "r²SCAN-D4": 6.9, "LC-ωPBE-D3(BJ)": 4.0, "CCSD(T)": 14.0, "ωB97M-V in C-PCM": -0.5}, "energy_without_thermal_terms_by_ωB97M-V_kJ_per_mol": 39.0}, "starts_in_the_search": 11212, "series": ["M(OH)₃–OM(OH)₃, in which what changes is the element M", "Zr(OH)₃–OZr(OH)₃ with each etchant"], "structures_ang": {"the separate cluster": ["O -2.193 0.197 0.410", "Zr -0.830 1.626 0.613", "O -0.705 2.315 2.484", "O -1.152 3.175 -0.607", "O 0.803 0.642 0.095", "Zr 1.154 -1.198 -0.498", "O -0.678 -2.026 -0.481", "O 2.355 -2.143 0.782", "O 2.017 -1.304 -2.283", "H -1.859 -0.671 0.086", "H -0.730 1.782 3.292", "H -1.416 3.128 -1.537", "H -1.011 -2.685 -1.108", "H 2.250 -2.194 1.743", "H 1.997 -0.644 -2.992"], "the reactants' complex": ["O -0.522 3.033 2.569", "Zr -0.558 1.278 1.591", "O -2.349 0.731 2.412", "O -0.361 2.164 -0.273", "O -0.826 -0.535 0.412", "Zr 0.582 -1.597 -0.944", "O 2.117 -0.689 0.124", "O -1.024 -1.857 -2.198", "O 1.901 -2.361 -2.318", "O 1.110 0.496 2.375", "O 0.651 0.508 -1.993", "O 0.415 -3.280 0.179", "H -1.022 3.827 2.789", "H -2.782 1.341 3.026", "H 0.268 1.221 -1.381", "H 0.140 0.559 -2.815", "H -1.518 -1.186 -2.686", "H 1.617 -2.716 -3.171", "H 2.601 0.068 -0.234", "H -0.165 3.110 -0.331", "H -1.745 -0.766 0.216", "H -0.129 -3.338 0.977", "H 1.600 -0.013 1.677"], "saddle 1": ["O 0.336 -0.694 -2.330", "Zr 0.509 1.211 -1.504", "O 1.140 2.301 -3.069", "O -1.584 1.043 -1.382", "O 2.014 0.459 -0.355", "Zr 0.029 -1.157 1.648", "O -1.986 -0.731 0.499", "O -0.106 0.806 2.022", "O 0.480 -2.229 0.008", "O 0.328 2.699 -0.064", "O -1.194 -2.182 2.888", "O 1.770 -1.544 2.612", "H -0.482 -0.958 -2.775", "H 1.433 1.913 -3.906", "H -2.044 1.849 -1.103", "H -2.376 -1.513 0.080", "H 0.047 1.529 1.374", "H 0.439 -1.784 -0.871", "H -1.885 -0.044 -0.241", "H -0.842 -2.765 3.574", "H 2.330 -0.447 -0.479", "H 2.089 -1.042 3.376", "H -0.445 3.277 0.000"], "the products' complex": ["O -1.181 1.039 1.419", "Zr -2.147 0.848 -0.293", "O -1.100 0.678 -2.046", "O -2.668 2.775 -0.587", "O -1.603 -1.372 -0.153", "Zr 2.222 -0.478 0.225", "O 3.648 -1.938 0.404", "O 1.445 0.542 1.862", "O 3.689 0.948 0.076", "O -4.060 0.173 -0.216", "O 0.720 -1.902 0.726", "O 1.464 -0.252 -1.604", "H -0.219 0.874 1.606", "H -1.088 1.436 -2.648", "H -3.135 3.180 -1.330", "H -0.659 -1.613 0.199", "H 1.912 1.352 2.114", "H 4.252 1.365 0.741", "H 3.335 -2.848 0.516", "H 0.638 -2.232 1.631", "H -1.768 -1.932 -0.927", "H 0.555 0.087 -1.793", "H -4.250 -0.730 0.077"]}, "run_times": ["search by a learned potential (OrbMol-v2) plus a model of solvation, 6 runs (8 to 23 atoms): 68 to 1,196 s each on 16 vCPUs (AMD EPYC, Intel Xeon).", "convergence of saddles, with the descents to their ends, by B3LYP-D4 in C-PCM water, in PySCF (23 atoms): 857 s on 8 vCPUs (AMD EPYC).", "relaxation of the lowest candidates by B3LYP-D4 in C-PCM water, in PySCF, 3 runs (15 to 23 atoms): 233 to 671 s each on 8 vCPUs (AMD EPYC, Intel Xeon).", "vibrations by B3LYP-D4 in C-PCM water, in PySCF, 4 runs (15 to 23 atoms): 340 to 1,002 s each on 16 vCPUs (AMD EPYC).", "def2-TZVPD single points in PySCF, in four functionals in SMD water, and in ωB97M-V also in C-PCM and a vacuum, 7 runs (3 to 23 atoms): 18 to 1,170 s each on 4 vCPUs (AMD EPYC, Intel Xeon).", "relaxation of the lowest candidates by B3LYP-D4 in C-PCM water, in PySCF, 3 runs (3 to 9 atoms): 17 to 136 s each on 4 vCPUs (AMD EPYC).", "vibrations by B3LYP-D4 in C-PCM water, in PySCF, 3 runs (3 to 9 atoms): 7 to 128 s each on 4 vCPUs (AMD EPYC).", "search by a learned potential (OrbMol-v2) plus a model of solvation, 2 runs (3 to 9 atoms): 10 to 228 s each on 4 vCPUs (AMD EPYC)."]}